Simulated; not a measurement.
{"formula": "NiAl3", "space_group": "P4_2/n", "property": "electric field gradients and quadrupole couplings", "method": {"name": "r²SCAN", "program": "our DFT code", "known_error": "In our tests on 74 crystals, 83 quadrupole couplings of various elements lay typically 10% from the measured ones, and within 25% four times in five, though small ones can be far off."}, "notes": ["The gradients are for atoms at rest. Vzz is the tensor's principal value of largest size. A coupling is the size of eQVzz/h, for the isotope's tabulated quadrupole moment Q (Stone, IAEA, INDC(NDS)-0833, 2021). A site's number counts its element's sites in the structure's order.", "The gradient at Ni is less sure than the known error says. In our repeats of gradients over 0.3 × 10²¹ V/m² that passed our other checks, our DFT code's and VASP's sizes differed by over a quarter at 17 of 48 sites of Ni and 12 of 44 of Ir, against 4% of all others."], "caution": "Some of these results are doubtful; see the notes after them.", "values": {"sites": {"Ni": {"Vzz_1e21_V_per_m2": -1.03, "asymmetry": 0.88, "isotope": "61Ni", "quadrupole_coupling_size_MHz": 4.03, "highest_NQR_line_MHz": 2.26}, "Al1": {"Vzz_1e21_V_per_m2": 2.21, "asymmetry": 0.69, "Vzz_axis": "at 82° to its shortest bond (to Ni)", "isotope": "27Al", "quadrupole_coupling_size_MHz": 7.85, "highest_NQR_line_MHz": 2.18}, "Al2": {"Vzz_1e21_V_per_m2": 1.0, "asymmetry": 0.44, "Vzz_axis": "at 88° to its shortest bond (to Ni)", "isotope": "27Al", "quadrupole_coupling_size_MHz": 3.56, "highest_NQR_line_MHz": 1.03}, "Al3": {"Vzz_1e21_V_per_m2": -2.51, "asymmetry": 0.72, "Vzz_axis": "at 14° to its shortest bond (to Ni)", "isotope": "27Al", "quadrupole_coupling_size_MHz": 8.88, "highest_NQR_line_MHz": 2.46}}}, "structure": {"origin_choice": 2, "cell": {"a": 9.73, "c": 4.784}, "sites": [["Ni", "8g", 0.0378, 0.2073, 0.0301], ["Al", "8g", 0.0252, 0.5766, 0.7321], ["Al", "8g", 0.1127, 0.2175, 0.5352], ["Al", "8g", 0.1407, 0.666, 0.2176]], "relaxed_in": "r²SCAN", "starting_structure": "a calculated one from the Open Quantum Materials Database"}, "ground_state": {"method": "r²SCAN", "program": "our DFT code", "energy_above_hull_meV_per_atom": 45, "magnetic_order": "none"}, "notes_on_the_results": {"notes": ["By Löwdin's projections, Al1's p orbital along the axis of Vzz holds 0.66 electrons, and the two across it 0.79 each on average; Al2's p orbital along the axis of Vzz holds 0.70 electrons, and the two across it 0.77 each on average; Al3's p orbital along the axis of Vzz holds 0.80 electrons, and the two across it 0.66 each on average. These counts move charge from anions to cations, so they compare only between sites with like neighbours, and to about 0.03 electron. In our tests an imbalance of under 0.2 electron followed the gradient poorly.", "At Ni, a coarser mesh of k-points may change the gradient by up to a quarter, or by 0.04 × 10²¹ V/m² where it is small.", "Where the asymmetry is near 1, Vzz's sign and axis say little.", "The remaining notes are on the crystal's structure and ground state.", "The crystal lies 45 meV per atom above another structure of this formula, one from the Materials Project in space group Pnma."]}, "run_times": {"this_property": ["Our DFT code, r²SCAN single point with electric field gradients, 2 runs (32 atoms): 13 s (108 k-points) and 16 s (216 k-points) on 16 vCPUs.", "Our DFT code, r²SCAN single point (32 atoms, 192 k-points): 29 s on 16 vCPUs (Intel Xeon).", "Together these used 15 vCPU-minutes."]}}